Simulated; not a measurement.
{"formula": "EuCuO2", "space_group": "R-3m", "property": "plasma frequency and Fermi velocity", "method": {"name": "r²SCAN+U (U = 3 eV on Cu)", "program": "The DFT code and BoltzTraP2 26.3.1", "known_error": "In our tests on 28 metals, its plasma frequencies missed the measured ones by 13% in the median and were mostly too high, most of all in the magnets Fe and FeSn, at 1.7 and 2.6 times the measured."}, "notes": ["BoltzTraP2 interpolated the bands from 826 irreducible k-points. The sums over the Fermi surface are at 300 K, without spin–orbit coupling. The plasma frequency is Drude's, unscreened. All electrons are taken to have one mean free path λ, which isn't calculated. Correlations that make electrons heavier are left out.", "These figures depend on the U, and this method can leave a real Mott insulator metallic.", "These are the figures of the magnetic order that is given, and can change much with that order.", "The remaining notes are on the crystal's structure and ground state.", "r²SCAN can make the volume of a compound of divalent Eu 5% too small. It also binds trivalent Eu too weakly, by about 0.6 eV for each Eu atom beyond its usual error, in our test against measurement.", "r²SCAN+U can choose the wrong magnetic order, or give one to a crystal that really has none."], "caution": "Some of these results are doubtful; see the notes after them.", "structure": {"cell": {"a": 3.651, "c": 16.978}, "sites": [["Eu", "3a", 0, 0, 0], ["Cu", "3b", 0, 0, 0.5], ["O", "6c", 0, 0, 0.3934]], "relaxed_in": "r²SCAN+U (U = 3 eV on Cu)", "starting_structure": "a measured one from the Crystallography Open Database"}, "values": {"plasma_frequency_eV": 0.42, "rms_fermi_velocity_1e5_m_per_s": 1.06, "resistivity_times_mean_free_path_1e-16_ohm_m2": 312, "lowest_plasma_frequency_eV": 0.4, "highest_plasma_frequency_eV": 0.47, "resistivity_times_mean_free_path_along_best_axis_1e-16_ohm_m2": 266, "resistivity_times_mean_free_path_along_worst_axis_1e-16_ohm_m2": 342, "spin_polarisation_of_current_percent": 100}, "ground_state": {"method": "r²SCAN+U", "program": "dft", "energy_above_hull_meV_per_atom": 0, "magnetic_order": "ferromagnetic", "kind_of_order_is_decided_in_this_method": false}, "notes_on_the_results": {"notes": ["The plasma frequency is 0.40 eV in the ab plane and 0.47 along c, with a root mean square of 0.42.", "The resistivity times λ is 342 × 10⁻¹⁶ Ω m² in the ab plane and 266 along c, with a harmonic mean of 312.", "The mean plasma frequency is 0.42 eV for the majority spin and 0.00 eV for the minority spin, which add in squares. In these sums the two spins have 0.10 and 0.00 states per eV and atom. With one relaxation time, the current's spin polarisation is 100%, in favour of the majority spin.", "r²SCAN+U puts europium's filled 4f states too high, so the real crystal may be a semiconductor, with no Fermi surface.", "In this method it has few carriers, whose number rests on a slight overlap of the bands, so these figures are only rough.", "The remaining notes are on the crystal's structure and ground state.", "Its Eu has a moment of about 6 μB, which marks it as trivalent, or nearly so. The real trivalent ion has no moment in its ground state, since its orbital moment, which is left out here, cancels its spin. r²SCAN+U also puts its one empty majority-spin 4f level at or just above the Fermi level, which closes any real gap or makes it far too narrow.", "The magnetic order is undecided, since the lowest states are too close to rank with confidence.", "The gap depends on the order: in r²SCAN+U and on the same k-points, another state, with opposed spins and no net moment, has a gap of 0.28 eV.", "r²SCAN puts europium's filled 4f states too high, which often closes a gap, and then makes its magnetic order unreliable. In that functional the crystal's electrons nearly fill whole bands, so the real one may well be a semiconductor."]}, "run_times": {"this_property": ["r²SCAN+U single point with band energies, 5 runs (4 atoms, 4,000 k-points, spin-polarised): from 13 s (bands at 320 k-points) to 21 s (bands at 826 k-points) on 16 vCPUs (AMD EPYC), summing to 77 s.", "BoltzTraP2, band interpolation and Boltzmann transport, 3 runs (4 atoms, 3 bands): from 6 s (132 irreducible k-points) to 9 s (826 irreducible k-points) on 4 vCPUs (AMD EPYC), summing to 21 s.", "Together these used 22 vCPU-minutes."]}}